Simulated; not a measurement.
{"formula": "ZrS2", "space_group": "P-3m1", "property": "point defect", "of": {"defect": "Nb on Zr's site"}, "method": {"name": "HSE06 supercell at one k-point, with the atoms relaxed from where r²SCAN+rVV10 left them after a search in PBEsol, and corrected for its size, with r²SCAN+rVV10's changes of energy in a larger supercell of 108 atoms", "program": "VASP 6.6.1, with our DFT code for the band gap and the permittivities, and pydefect 0.10.1 for the correction", "known_error": "Twenty donors' levels were 0.13 eV from measured ones on average, but the eight deeper than 0.1 eV were 0.3 off and the worst 1.2; those tests had no larger supercell and no relaxation in the hybrid."}, "notes": ["Charges from +1 to −1 were calculated, in a supercell of 54 atoms whose images lie 11.0 Å apart. There, at one mean-value k-point, away from Γ, VASP relaxed eight defect structures with PBEsol, and then, with r²SCAN+rVV10, the best at each charge that the defect held. A relaxation stops, often at its first step in the second functional, once it is predicted to gain under 4 meV more in the first or 8 meV in the second, and that gain is counted. One that runs out of steps may have up to 50 meV left. The size correction (after Kumagai and Oba) uses a static permittivity of 6 to 43 by axis.", "Where Nb has a partly filled d or f shell, its levels are less sure, since its starting structures and spins are r²SCAN's, and a hybrid too can misplace such a shell.", "Each charge's spin was chosen in PBEsol, at a k-point that splits degenerate levels, so a higher one may be the true one. Only the nearest neighbours are listed, so longer bonds may be left out.", "The remaining notes are on the crystal's structure and ground state.", "The gap in r²SCAN+rVV10 is typically 20 to 30% too narrow, by our tests."], "values": {"host_band_gap_eV": 1.71, "stable_charges": [1, 0, -1], "transition_levels": [{"charges": "+1/0", "above_valence_band_eV": 1.02, "below_conduction_band_eV": 0.7}, {"charges": "0/-1", "above_valence_band_eV": 1.47, "below_conduction_band_eV": 0.25}], "capture_of_a_carrier": {"charge_before": 0, "captures": "hole", "zero_phonon_line_eV": 1.02, "relaxation_energy_eV": 0.36, "mean_phonon_energy_meV": 37, "huang_rhys_factor": 9.7, "classical_barrier_to_nonradiative_capture_eV": 0.3, "emission_peak_if_radiative_eV": 0.66, "emission_width_at_300_K_eV": 0.35}}, "structure": {"cell": {"a": 3.674, "c": 5.862}, "sites": [["Zr", "1a", 0, 0, 0], ["S", "2d", "1/3", "2/3", 0.2461]], "relaxed_in": "r²SCAN+rVV10", "starting_structure": "a calculated one from the Materials Project"}, "ground_state": {"method": "r²SCAN+rVV10", "program": "our DFT code", "energy_above_hull_meV_per_atom": 0, "magnetic_order": "none"}, "notes_on_the_results": {"notes": ["VASP then relaxed the perfect cell and four of the defect's structures in HSE06, on the same lattice but without dispersion forces. The perfect cell's atoms moved by up to 0.02 Å, which gained 0.05 eV, and the defect's structures were given the same moves beforehand. The valence-band top is the perfect cell's highest level, moved by r²SCAN's step from its k-point to the true top. The gap of 1.71 eV is HSE06's by our DFT code on r²SCAN's structure, plus the 0.04 eV by which relaxing widened it at the cell's k-point.", "With r²SCAN+rVV10, VASP also relaxed the states that are stable or nearly so in a larger supercell, of 108 atoms whose images lie 14.0 Å apart, and corrected them likewise. That changed their energies by −0.06 eV at +1, +0.01 eV at 0 and 0.00 eV at −1. HSE06 wasn't run in that cell, and its energies at those charges are given the same changes. A still larger cell might move a level by up to as much again, either way.", "As the Fermi level rises through the gap, the defect's charge goes from +1 to 0, then −1. (+1/0) lies 1.02 eV above the valence-band top and 0.70 eV below the conduction-band bottom. (0/−1) lies 1.47 eV above the valence-band top and 0.25 eV below the conduction-band bottom.", "Counting from the valence-band top, the study from r²SCAN+rVV10's energies, in HSE06's gap of 1.67 eV on r²SCAN's structure, has (+1/0) at 1.12 eV; (0/−1) at 1.40 eV.", "At a charge of +1, it has 6 S at 2.47 Å, where Zr had 6 S at 2.56 Å. At a charge of 0, with one unpaired electron and 82% of the atoms' spin on one Nb, it has 6 S at 2.47 to 2.53 Å, where Zr had 6 S at 2.56 Å. At a charge of −1, with two unpaired electrons and 79% of the atoms' spin on one Nb, it has 6 S at 2.54 to 2.59 Å, where Zr had 6 S at 2.56 Å.", "The defect's own relaxation in HSE06 gained 0.02 eV at +1, 0.01 eV at 0 and 0.02 eV at −1.", "At a charge of 0 the defect can capture a hole from the valence-band top, which frees 1.02 eV. The atoms then move, by 1.5 amu^½ Å in mass-weighted distance, and give 0.36 eV to phonons, so the emission peaks at 0.66 eV. Of that relaxation, 0.18 eV is the correction for the cell's size, mostly for the ions' polarisation beyond it. The motion and its forces are only those within the cell. By the forces that set off that motion, the phonons' mean energy is 37 meV, and so the Huang–Rhys factor is 9.7. That makes the band 0.27 eV wide at half its height in the cold, and 0.35 eV at 300 K. The two states' parabolas cross 0.30 eV up, which is the classical barrier to capture without light. Any error in HSE06's gap passes into these energies. Stiff modes rule the phonons' mean energy, so the Huang–Rhys factor is a lower bound. In our one test, HSE06 put the emission of C in GaN 0.6 eV too low."]}, "run_times": {"this_property": ["Our DFT code, r²SCAN single point, 2 runs (3 atoms): 5 s (144 k-points) and 6 s (700 k-points) on 4 vCPUs (AMD EPYC).", "Our DFT code, r²SCAN single point with band energies, 3 runs (3 atoms): from 3 s (144 k-points, bands at 41 k-points) to 6 s (144 k-points, bands at 127 k-points) on 4 vCPUs (AMD EPYC), summing to 13 s.", "Our DFT code, HSE06 single point with band energies (3 atoms, 288 k-points, bands at 3 k-points): 21 s on 16 vCPUs (AMD EPYC).", "Our DFT code, r²SCAN DFPT Γ-point phonons, permittivity and Born charges with their ground state (3 atoms, 288 k-points, 288-point k-mesh for the density and further k-points of its own for the field's response): 17 s on 4 vCPUs (AMD EPYC).", "pydefect, finite-size charge corrections, 20 runs: 1 to 6 s each on 4 vCPUs, summing to 50 s.", "Its runs, timed or not, include those on the perfect crystal, and the semilocal search for the defect's structures."]}}